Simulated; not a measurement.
{"formula": "KInS2", "space_group": "C2/c", "property": "the band gap in LAK, TASK, mTASK or HLE17, semilocal stand-ins for a hybrid", "method": {"name": "a meta-GGA made for gaps, starting from the crystal as relaxed in r²SCAN+rVV10", "program": "VASP 6.6.1", "settings": {"functional": "HLE17"}, "run_in": "HLE17", "in_general": "Each meta-GGA is self-consistent on the ground state's structure and magnetic order, without spin–orbit coupling. Against measured gaps, our mean signed errors for s–p semiconductors and for insulators over 4.5 eV were: TASK +0.1 and −0.5 eV, mTASK +0.4 and +0.5, LAK −0.2 and −2.4, HLE17 −0.3 and −1.7, and r²SCAN −0.6 and −2.5. All were low for oxides with empty d shells, and TASK averaged −0.7 in oxides and fluorides. VASP gives the levels, and our own scripts find the band edges. Any check in GPAW calls Libxc through a wrapper of our own for LAK and HLE17, and makes some of its PAW files afresh.", "caveats": ["HLE17's authors scaled its exchange and correlation empirically, partly to match semiconductors' measured band gaps, and this crystal may have been among those used."]}, "structure": {"cell": {"a": 10.991, "b": 10.99, "c": 14.999, "beta": 101.72}, "sites": [["K", "8f", 0.0412, 0.1966, 0.3819], ["K", "8f", 0.2089, 0.4506, 0.1195], ["In", "8f", 0.0992, 0.1827, 0.6549], ["In", "8f", 0.1497, 0.4309, 0.8479], ["S", "4e", 0, 0.4336, 0.25], ["S", "4e", 0, 0.9536, 0.25], ["S", "8f", 0.0443, 0.3146, 0.9494], ["S", "8f", 0.2008, 0.0627, 0.5522], ["S", "8f", 0.2387, 0.1959, 0.2447]], "relaxed_in": "r²SCAN+rVV10", "starting_structure": "a measured one from the Crystallography Open Database"}, "values": {"band_gap_in_HLE17_in_eV": 2.81, "excess_of_the_least_direct_gap_over_the_band_gap_in_HLE17_in_eV": 0}, "notes_on_the_results": {"notes": ["Band gap in HLE17, by VASP, on the structure that r²SCAN+rVV10 gave: 2.81 eV, direct, at Γ.", "Band gap in r²SCAN+rVV10 itself, by our DFT code in the ground state: 2.66 eV, direct, at Γ."]}, "run_times": {"this_calculation": ["VASP, HLE17 ground state and band-edge search (32 atoms, 16 k-points): 75 min on 16 vCPUs (Intel Xeon)."]}}